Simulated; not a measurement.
{"formula": "NaLiSb2S4", "space_group": "C2", "property": "orbital make-up of the electronic states", "method": {"name": "r²SCAN, with Löwdin's projections of the states", "program": "our DFT code", "known_error": "In our tests on 61 crystals, our DFT code and VASP agreed within 0.05 eV on a centre and 1 point on a share nine times in ten, but another choice of orbitals often changes a share by 10 to 60% of itself, and typically moves a centre by 0.1 eV, or by 0.3 for an early metal's d and 0.7 for a metal's p."}, "notes": ["Our DFT code projects the states on free atoms' orbitals, made orthogonal by Löwdin's method, and our own script averages over energy, so counts and shares are approximate.", "A shell's centre is the mean energy of the middle 80% of its filled states, over all its element's atoms, and its marks are the means around their 10% and 90% points. Its count includes its share of the bonds, so a formally empty shell has one too.", "Energies are from the valence-band top, and states are counted down to −17 eV. A shell may have gaps between its marks, so its centre is a mean and needn't be a level. Weight in a distant band can pull a mark far out, and the centre too.", "The shares of the highest filled and the lowest empty state are means over any states that are degenerate with them. Those within 0.3 eV can differ, since a flatter band nearby can outweigh that state.", "The rest of the states lies in shells that aren't named, such as most elements' outer s, or in no orbital, as between the atoms. Most metals' empty p shells aren't projected on, so their neighbours' counts and shares take in part of that weight.", "These states are calculated without spin–orbit coupling, which would split Sb 5p."], "caution": "The crystal's structure or ground state is in some doubt; see the notes after the results.", "values": {"filled_shells": {"Sb 5s": {"electrons_per_atom": 1.8, "centre_eV": -8.72, "lower_mark_eV": -14.1, "upper_mark_eV": -1.7}, "Sb 5p": {"electrons_per_atom": 2.4, "centre_eV": null, "lower_mark_eV": null, "upper_mark_eV": -1.7}, "S 3p": {"electrons_per_atom": 4.8, "centre_eV": -2.9, "lower_mark_eV": -5.7, "upper_mark_eV": -1.3}}, "shares_within_0.3_eV_of_the_valence_band_top_percent": {"S 3p": 57, "Sb 5p": 22, "Sb 5s": 16, "the rest": 4}, "shares_within_0.3_eV_of_the_conduction_band_bottom_percent": {"Sb 5p": 55, "S 3p": 24, "Sb 5s": 7, "the rest": 14}, "shares_of_the_highest_filled_state_percent": {"S 3p": 60, "Sb 5p": 19, "Sb 5s": 18, "the rest": 4}, "shares_of_the_lowest_empty_state_percent": {"Sb 5p": 52, "S 3p": 26, "Sb 5s": 9, "the rest": 13}}, "structure": {"cell": {"a": 8.068, "b": 8.262, "c": 6.812, "beta": 125.37}, "sites": [["Na", "2a", 0, 0, 0], ["Li", "2b", 0, 0.242, 0.5], ["Sb", "2a", 0, 0.5354, 0], ["Sb", "2b", 0, 0.7415, 0.5], ["S", "4c", 0.2293, 0.5503, 0.4936], ["S", "4c", 0.2323, 0.7294, 0.0031]], "relaxed_in": "r²SCAN", "starting_structure": "a calculated one from the Open Quantum Materials Database"}, "ground_state": {"method": "r²SCAN", "program": "our DFT code", "energy_above_hull_meV_per_atom": 14, "magnetic_order": "none"}, "notes_on_the_results": {"notes": ["Part of Sb 5p lies far down, among the s bands, which pull its lower mark down to −12.7 eV, and can pull its centre too, which comes out at −4.84 eV, so neither is given as a value.", "The remaining notes are on the crystal's structure and ground state.", "Without spin–orbit coupling, a narrow gap in r²SCAN of a compound of Sb, Te, Hg or Tl can be too wide as well as too narrow."]}, "run_times": {"this_property": ["Our DFT code, r²SCAN single point with density of states (8 atoms, 5×5×5 k-mesh, 1,210-point k-mesh for the density of states): 36 s on 16 vCPUs (Intel Xeon)."]}}